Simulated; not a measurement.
{"formula": "Mn2SiF8", "space_group": "C2/m", "property": "orbital make-up of the electronic states", "method": {"name": "r²SCAN+U (U = 1.7 eV on Mn), with Löwdin's projections of the states", "program": "our DFT code", "known_error": "In our tests on eleven compounds of Cr to Ni, VASP's U, which acts on other orbitals than our DFT code's, gave the d states 1 to 9 points more of the valence edge, in one made the lowest empty state another band's, and moved the d states' centre up by up to 0.4 eV and the anion's p down by up to 0.6 in the five where those were compared, while another choice of orbitals often changes a share by 10 to 60% of itself."}, "notes": ["Our DFT code projects the states on free atoms' orbitals, made orthogonal by Löwdin's method, and our own script averages over energy, so counts and shares are approximate.", "A shell's centre is the mean energy of the middle 80% of its filled states, over all its element's atoms, and its marks are the means around their 10% and 90% points. Its count includes its share of the bonds, so a formally empty shell has one too.", "What a shell has below the lowest energy that is counted, as in the 2s bands of N, O and F, is left out, so its count can be short.", "Energies are from the valence-band top, and states are counted down to −12 eV. A shell may have gaps between its marks, so its centre is a mean and needn't be a level. Weight in a distant band can pull a mark far out, and the centre too.", "The U lowers the filled states of the shell that it acts on and raises the empty ones, so these figures depend on its size.", "The shares of the highest filled and the lowest empty state are means over any states that are degenerate with them. Those within 0.3 eV can differ, since a flatter band nearby can outweigh that state.", "The remaining notes are on the crystal's structure and ground state.", "In our tests on five chlorides and bromides, the gap in r²SCAN with a U was up to 1.5 eV too narrow. We have tested no fluoride, whose gap may be several eV too narrow.", "r²SCAN+U can choose the wrong magnetic order, or give one to a crystal that really has none."], "caution": "Some of these results are doubtful; see the notes after them.", "values": {"filled_shells": {"Mn 3d": {"electrons_per_atom": 5.1, "centre_eV": -1.54, "lower_mark_eV": -4.5, "upper_mark_eV": -0.4}, "Si 3p": {"electrons_per_atom": 0.6, "centre_eV": -6.98, "lower_mark_eV": -7.4, "upper_mark_eV": -4.9}, "F 2p": {"electrons_per_atom": 5.7, "centre_eV": -4.35, "lower_mark_eV": -7.0, "upper_mark_eV": -2.4}}, "shares_within_0.3_eV_of_the_valence_band_top_percent": {"Mn 3d": 64, "F 2p": 35, "the rest": 2}, "shares_within_0.3_eV_of_the_conduction_band_bottom_percent": {"F 2p": 3, "Mn 3d": 3, "Si 3p": 1, "the rest": 94}, "shares_of_the_highest_filled_state_percent": {"Mn 3d": 62, "F 2p": 37, "the rest": 1}, "shares_of_the_lowest_empty_state_percent": {"Mn 3d": 2, "F 2p": 1, "the rest": 97}}, "structure": {"cell": {"a": 8.738, "b": 6.752, "c": 4.301, "beta": 107.3}, "sites": [["Mn", "4i", 0.3448, 0, 0.6579], ["Si", "2a", 0, 0, 0], ["F", "4i", 0.1212, 0, 0.768], ["F", "4i", 0.4058, 0, 0.2051], ["F", "8j", 0.1187, 0.1771, 0.2405]], "relaxed_in": "r²SCAN+U (U = 1.7 eV on Mn)", "starting_structure": "a calculated one from the Alexandria database"}, "ground_state": {"method": "r²SCAN+U", "program": "our DFT code", "energy_above_hull_meV_per_atom": 43, "magnetic_order": "antiferromagnetic"}, "notes_on_the_results": {"notes": ["The rest of the states lies in shells that aren't named, such as most elements' outer s, or in no orbital, as between the atoms. At the conduction-band bottom it is so large that the named shells are a poor description. Most metals' empty p shells aren't projected on, so their neighbours' counts and shares take in part of that weight.", "The remaining notes are on the crystal's structure and ground state.", "The crystal's relaxation moved far from the starting structure."]}, "run_times": {"this_property": ["Our DFT code, r²SCAN+U single point with density of states (22 atoms, 5×5×5 k-mesh, 11×11×11 k-mesh for the density of states, spin-polarised): 2.7 min on 16 vCPUs (AMD EPYC)."]}}